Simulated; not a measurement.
{"formula": "ScZr4Zn", "space_group": "C2/c", "property": "Bader charges", "method": {"name": "r²SCAN, with Bader's analysis of the density", "program": "our DFT code", "known_error": "In our tests on over 100 crystals, our DFT code's and VASP's mean charges of an element differed by 0.01 e in the median, and by about 0.3 e at most, in perchlorates, where our DFT code's match a calculation with all the electrons."}, "notes": ["Sites are numbered by element in the order of the structure's list, and are given only where an element's atoms differ by 0.05 e or more.", "A Bader charge is not an oxidation state: in a salt it's usually smaller, and in an alloy it also counts how the atoms share the space.", "Our own script averages the atoms' charges, and gives any maximum of the density on a bond between two like atoms of a non-metal or metalloid to those atoms.", "Electrons between the atoms, as in an electride, count as an atom's unless the density has a maximum there."], "structure": {"cell": {"a": 9.083, "b": 5.863, "c": 10.465, "beta": 110.68}, "sites": [["Sc", "4c", 0.25, 0.25, 0], ["Zr", "8f", 0.0716, 0.2382, 0.4525], ["Zr", "8f", 0.1913, 0.5104, 0.2429], ["Zn", "4e", 0, 0.884, 0.25]], "relaxed_in": "r²SCAN", "starting_structure": "a calculated one from the Alexandria database"}, "values": {"mean_charges_e": {"Sc": 1.15, "Zr": 0.1, "Zn": -1.53}, "charges_of_unlike_sites_e": {"Zr1": 0.13, "Zr2": 0.06}, "mean_basin_volumes_Å3": {"Sc": 13.2, "Zr": 23.4, "Zn": 23.6}}, "ground_state": {"method": "r²SCAN", "program": "our DFT code", "energy_above_hull_meV_per_atom": 107, "magnetic_order": "none"}, "run_times": {"this_property": ["Our DFT code, r²SCAN single point with Bader charges (12 atoms, 324 k-points): 19 s on 16 vCPUs (Intel Xeon)."]}}